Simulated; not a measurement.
{"formula": "Ca4PS2", "space_group": "Cmcm", "property": "magnetic ground state among collinear orders", "method": {"name": "r²SCAN+rVV10", "program": "dft", "known_error": "On insulators without a U in our tests, it told rightly whether a magnet has a net moment or is an antiferromagnet in 124 of 135, missed measured ordered moments by 0.4 μB on average, and gave an order to 9 of 22 that really have none. Its competing phases and elements may have used any of our builds. Put on one zero, their energies agreed within 0.13 meV per atom in nine of ten, but about one magnetic run in fifty ended in another state."}, "notes": ["The moments are spins alone, and a site's is that within a sphere whose radius is about 0.4 of its atom's shortest bond.", "A label such as Ca1 counts that element's sites, in the structure's order."], "caution": "Some of these results are doubtful; see the notes after them.", "structure": {"cell": {"a": 4.02, "b": 13.038, "c": 13.349}, "sites": [["Ca", "4a", 0, 0, 0], ["Ca", "4c", 0, 0.4547, 0.25], ["Ca", "8f", 0, 0.274, 0.6276], ["P", "4c", 0, 0.1131, 0.25], ["S", "8f", 0, 0.3661, 0.0581]], "relaxed_in": "r²SCAN+rVV10", "starting_structure": "a calculated one from the Alexandria database"}, "values": {"magnetic_order": "antiferromagnetic", "kind_of_order_is_decided_in_this_method": true, "net_moment_μB_per_formula_unit": 0.0, "site_moments_μB": {"Ca1": [0.01, -0.01], "Ca2": [0.07, -0.07], "Ca3": [0.05, -0.05], "S": [0.01, -0.01]}, "list_of_orders": [{"order": "the ground state's order (spins opposed in all of the Ca2–Ca3 pairs at 3.90 Å, all of the Ca3–Ca3 pairs at 4.00 Å, none at 4.02 Å, all of the Ca2–Ca3 pairs at 5.56 Å and 4/5 of the Ca3–Ca3 pairs at 6.82 Å)", "energy_meV_per_magnetic_atom": -4.7}, {"order": "spins opposed in all of the Ca2–Ca3 pairs at 3.90 Å, half of the Ca3–Ca3 pairs at 4.00 Å, none at 4.02 Å, half of the Ca2–Ca3 pairs at 5.56 Å and 9/10 of the Ca3–Ca3 pairs at 6.82 Å", "energy_meV_per_magnetic_atom": -4.5}, {"order": "spins opposed in all of the Ca2–Ca3 pairs at 3.90 Å, none of the Ca3–Ca3 pairs at 4.00 Å, none at 4.02 Å, none of the Ca2–Ca3 pairs at 5.56 Å and all of the Ca3–Ca3 pairs at 6.82 Å", "energy_meV_per_magnetic_atom": -3.5}, {"order": "parallel spins", "energy_meV_per_magnetic_atom": 0}]}, "ground_state": {"method": "r²SCAN+rVV10", "program": "dft", "energy_above_hull_meV_per_atom": 83}, "notes_on_the_results": {"notes": ["By their coarse meshes of k-points, the list's energies can be several meV off.", "Spins are parallel out to 3.27 Å, and opposed in all of the Ca2–Ca3 pairs at 3.90 Å and in none at 3.95 Å. Each spin is spread over several atoms or lies between them. The spin density's absolute value adds up to 0.89 μB per formula unit, and the moments within atomic spheres, without their signs, to 0.20. The state that counts as parallel spins has a net moment of 1.00 μB per formula unit.", "This is the lowest state found from 20 collinear starts. The list's distances and energies, per magnetic atom, are from rougher runs with fewer k-points, on the structure relaxed from parallel spins. With the full k-points, and relaxed only where that promised a gain, this state lies 5.1 meV per magnetic atom below parallel spins. Relaxing this order promised next to no gain, so its structure is the one to which the parallel start relaxed. Most of the moment lies outside the spheres of the atoms that count as magnetic, so these energies aren't couplings between those atoms' spins. The list leaves out the starts that lost their opposed spins, or that were compared only on other k-points, and some higher states. In the list, the state at 0 is a metal. The atoms that count as magnetic here are 3/4 of the Ca."]}}